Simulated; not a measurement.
{"step": "CH3C(CH3)O* → CH3C(CH2)O* + H*", "face": "Mo(110)", "about": "Part of a network of reactions for the thermal atomic layer deposition of Mo on itself. The slab was cut from the crystal at rev-vdW-DF2's lattice (a = 3.149 Å), and is 6.7 Å thick, with its lowest 50% of atoms held. In rev-vdW-DF2's tests of this slab with Cl, CO and an adatom, a finer k-mesh than the energies' moved an energy of adsorption by up to 0.03 eV (1.5%), a wider cell (where the site was the same) by 0.02 eV (0.8%), and more held layers by 0.02 eV (0.9%), where the percentages are of those energies' mean size. ", "method": "Plane-wave PAW DFT in our DFT code. rev-vdW-DF2 made the structures and vibrations, from starts that learned potentials proposed, and r²SCAN+rVV10, optB88-vdW and RPBE are single points on those structures. optB88-vdW is close kin to rev-vdW-DF2, so their agreement shows little, and RPBE has no dispersion, so it binds large fragments too weakly. A star marks what is adsorbed. Each fragment is alone in its cell on a clean face, where a film that grows is crowded and rough. Energies are electronic, with no zero-point energy unless they say so. The slab is Mo64, with its lowest 32 atoms held, in a cell of 1.12 nm² by 25 Å, with a dipole correction. Its k-mesh is 2×2 shifted for structures and 3×3 for energies, which are extrapolated from a Gaussian smearing of 0.2 eV. Each energy had a search for lower electronic states. rev-vdW-DF2's also tested for a magnet, and the other methods have spin only where it found one. Wavenumbers are with the slab held still, so by the reduced mass the stretch of a bond to one of its atoms is too low, by up to about half where that atom is much the lighter. Reactants and products are each at their lowest found, and apart, from runs that aren't among those timed here. Free molecules and solids were relaxed in rev-vdW-DF2 too, in cells and meshes of their own, and each method has one cutoff for them and the slab. Atoms count as bonded within 1.22 times the sum of their covalent radii plus 0.1 Å, and hollows of different stacking aren't told apart.", "search": "The learned potential PET-MAD began 18 scans and 40 guesses with the bonds half made, and refined the lowest, which it also tried at 24 other places. Another learned potential climbed from 32 copies of the lowest tops. DFT tried 4 of the lowest paths, and a lower one may exist. Moves between sites and conformers are taken to be faster than the step. One calculator jumped between all these structures, which is the likely cause of any warning on its trajectory's energy.", "known_errors": ["Against 15 barriers of small molecules on Ru, Rh, Ir and NiAl, derived from measurements (three are those of functionals that match molecular beams, one of them RPBE), the mean absolute error was 0.41 eV (46% of the mean size) in rev-vdW-DF2, 0.50 (55%) in r²SCAN+rVV10, 0.35 (39%) in optB88-vdW and 0.16 (18%) in RPBE. On average rev-vdW-DF2 put the 7 from the gas 0.56 eV (77%) too low, the 5 splittings on the surface 0.29 eV (31%) too low and the 3 recombinations 0.28 eV (22%) too high. In rev-vdW-DF2, 29 differences between them of over 0.2 eV (0.87 on average) were 58% off, and 86% had the right sign. So rev-vdW-DF2 missed our pass mark (0.2 eV and 25%, with differences under 50% off and 85% right in sign). RPBE met it. Trends between faces are barely tested. No measured case had a halogen, a precursor or a large ligand, or was on Mo or a silicide.", "A random 162 steps were searched again on PET-MAD alone, about three times as hard and from another seed. In rev-vdW-DF2 its top was over 0.1 eV lower (about 14% of a typical barrier) in 24, and that much higher in 11. Only 10 of the lower ones were converged saddles that lead to the products, and those were at most 0.5 eV lower.", "As a test of the program alone, VASP made r²SCAN+rVV10 single points on the same structures for 1099 steps of smaller fragments without spin. Its barriers differed from our DFT code's by a mean 0.004 eV (0.6% of their mean size), and by at most 0.03."], "outcome": "The top is a saddle that was converged on DFT's forces, with a negative curvature along its mode. DFT relaxations from its two sides gave the structures before and after it. Those could stop at 0.05 eV/Å, so either may be a shelf and no true minimum.", "top_above_the_reactants_eV": {"rev-vdW-DF2": 0.42, "r²SCAN+rVV10": 0.42, "optB88-vdW": 0.51, "RPBE": 0.51, "range": "0.09 eV, 19% of their mean size (0.09 eV without RPBE)"}, "top_above_the_free_molecule_eV": {"rev-vdW-DF2": -1.49, "r²SCAN+rVV10": -1.73, "optB88-vdW": -1.44, "RPBE": -0.18, "range": "1.55 eV, 128% of their mean size (0.29 eV without RPBE)", "signs": "agree"}, "reaction_energy_eV": {"rev-vdW-DF2": -0.67, "r²SCAN+rVV10": -0.73, "optB88-vdW": -0.57, "RPBE": -0.56, "range": "0.17 eV, 27% of their mean size (0.16 eV without RPBE)", "signs": "agree"}, "rates": {"about": "By transition-state theory, at kT/h over the highest in free energy of the top and the two sides, with no tunnelling, diffusion or count of equivalent paths. Where two fragments meet, a constant is per site, and is to be multiplied by both coverages. The adsorbate's atoms vibrate harmonically on a rigid slab, with imaginary modes and those under 50 cm⁻¹ raised to that, which understates the entropy of what is loosely bound.", "°C": [200, 300, 400], "forward": {"rev-vdW-DF2_zero_point_change_to_the_top_eV": -0.13, "rev-vdW-DF2_prefactor_over_the_top_at_300_°C_per_s": "5.6e+12", "log10_rate_constant_per_s": {"rev-vdW-DF2": [9.6, 10.1, 10.6], "r²SCAN+rVV10": [9.6, 10.2, 10.6], "optB88-vdW": [8.6, 9.4, 9.9], "RPBE": [8.6, 9.4, 9.9], "range": [1.0, 0.8, 0.7], "range_without_RPBE": [1.0, 0.8, 0.7]}}, "backward": {"rev-vdW-DF2_zero_point_change_to_the_top_eV": 0.0, "rev-vdW-DF2_prefactor_over_the_top_at_300_°C_per_s": "1.8e+13", "log10_rate_constant_per_s": {"rev-vdW-DF2": [1.5, 3.6, 5.1], "r²SCAN+rVV10": [0.9, 3.1, 4.7], "optB88-vdW": [1.7, 3.7, 5.2], "RPBE": [1.8, 3.8, 5.3], "range": [0.9, 0.7, 0.6], "range_without_RPBE": [0.8, 0.6, 0.5]}}, "from_the_gas": {"about": "Of an ideal gas that is trapped at every collision, and then either leaves or takes this step, on 15 sites a nm².", "collisions_per_site_and_s_at_10_Pa": [11000.0, 9600.0, 8900.0], "log10_chance_per_collision": {"rev-vdW-DF2": [0.0, 0.0, 0.0], "r²SCAN+rVV10": [0.0, 0.0, 0.0], "optB88-vdW": [0.0, 0.0, 0.0], "RPBE": [-2.6, -3.1, -3.3], "range": [2.6, 3.1, 3.3], "range_without_RPBE": [0.0, 0.0, 0.0]}}}, "in_rev-vdW-DF2": {"apart": {"CH3C(CH3)O*": "C to 1 Mo; O to 3 Mo", "CH3C(CH2)O*": "C to 2 Mo; H to 1 Mo; C to 1 Mo; O to 2 Mo", "H*": "H to 3 Mo"}, "along_the_path": {"before": {"eV_against_the_top_on_the_structures_mesh": -0.22, "parting_C6–H9_Å": 1.15, "bonded": "C to 2 Mo; C to 1 Mo; H to 1 Mo; O to 2 Mo"}, "top": {"eV_against_the_top_on_the_structures_mesh": 0.0, "parting_C6–H9_Å": 1.5, "bonded": "C to 1 Mo (×2); H to 2 Mo; O to 2 Mo"}, "after": {"eV_against_the_top_on_the_structures_mesh": -0.48, "parting_C6–H9_Å": 2.36, "bonded": "C to 2 Mo; C to 1 Mo; H to 3 Mo; O to 2 Mo"}}, "at_the_top": {"bonds_to_the_slab_Å": {"C5–Mo(s)": [2.28], "C6–Mo(s)": [2.38], "H9–Mo(s)": [1.85, 2.14], "O10–Mo(s)": [2.15, 2.17]}, "own_bonds_Å": {"C1–C5": 1.51, "C5–C6": 1.45, "C5–O10": 1.42}, "bader_charge_e": -1.03, "bader_charges_e": {"C1": 0.01, "C5": 0.26, "C6": -0.15, "O10": -1.09}, "work_function_eV": {"clean": 4.84, "with_it": 4.26}, "d_band_centre_of_the_bonded_atoms_when_clean_eV": -0.21, "largest_move_of_a_slab_atom_Å": 0.21, "wavenumbers_cm-1": "927i 81 96 147 198 209 296 315 443 501 551 582 758 877 945 990 1032 1049 1149 1241 1348 1386 1398 1436 1516 2858 2924 2978 3024 3073", "structure_Å": "C1 0.00 0.00 2.97; H2 -0.10 0.64 3.86; H3 0.95 0.29 2.48; H4 0.07 -1.05 3.28; C5 -1.21 0.20 2.07; C6 -2.44 -0.47 2.44; H7 -3.29 0.18 2.68; H8 -2.33 -1.32 3.12; H9 -3.17 -1.26 1.39; O10 -1.39 1.54 1.64; Mo(s) -1.87 -0.83 0.15; Mo(s) -4.68 -0.67 -0.02; Mo(s) -0.03 1.89 0.03; Mo(s) -2.82 1.96 0.06"}}, "notes": ["No barrier was sought between the gas and its adsorbed state."], "run_times": ["a search for a fragment's poses with the learned potential PET-MAD (74 atoms): 410 s on 16 vCPUs (AMD EPYC).", "a search for a step's saddles with the learned potential PET-MAD (74 atoms): 509 s on 16 vCPUs (AMD EPYC).", "rev-vdW-DF2 search for a saddle and its ends in our DFT code, with the learned potential PET-MAD choosing the steps, 2 runs (74 atoms): 589 to 1,010 s each on 16 vCPUs (AMD EPYC).", "rev-vdW-DF2 relaxation of a slab in our DFT code (64 atoms): 29 s on 16 vCPUs (AMD EPYC).", "rev-vdW-DF2 single point on a slab in our DFT code, with a search for lower electronic states, 3 runs (64 to 74 atoms): 20 to 429 s each on 16 vCPUs (AMD EPYC).", "r²SCAN+rVV10 single point on a slab in our DFT code, with a search for lower electronic states, 2 runs (64 to 74 atoms): 166 to 265 s each on 16 vCPUs (AMD EPYC).", "optB88-vdW single point on a slab in our DFT code, with a search for lower electronic states, 2 runs (64 to 74 atoms): 41 to 80 s each on 16 vCPUs (AMD EPYC).", "RPBE single point on a slab in our DFT code, with a search for lower electronic states, 2 runs (64 to 74 atoms): 45 to 102 s each on 16 vCPUs (AMD EPYC).", "searches for saddles and their ends with a learned potential, and not DFT (74 atoms): 15 s on one shared H100.", "rev-vdW-DF2 force constants of an adsorbate by finite differences in our DFT code, 2 runs (74 atoms): 600 to 793 s each on 16 vCPUs (AMD EPYC)."]}